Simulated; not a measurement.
{"formula": "C2H6O", "space_group": "Pc", "property": "electric field gradients and quadrupole couplings", "method": {"name": "r²SCAN+rVV10", "program": "dft", "known_error": "In our tests on 74 crystals, 83 quadrupole couplings of various elements lay typically 10% from the measured ones, and within 25% four times in five, though small ones can be far off."}, "notes": ["The gradients are for atoms at rest. Vzz is the tensor's principal value of largest size. A coupling is the size of eQVzz/h, for the isotope's tabulated quadrupole moment Q (Stone, IAEA, INDC(NDS)-0833, 2021). A site's number counts its element's sites in the structure's order.", "Our tests had no ²H. Where water or a CH₃, NH₃ or NH₄ group turns, a measured coupling is an average, and can be far smaller.", "The remaining notes are on the crystal's structure and ground state.", "In a crystal of molecules, the gap in r²SCAN+rVV10 was typically 35 to 45% narrower than by G₀W₀ in our tests."], "caution": "Some of these results are doubtful; see the notes after them.", "values": {"sites": {"C1": {"Vzz_1e21_V_per_m2": 3.83, "asymmetry": 0.15}, "C2": {"Vzz_1e21_V_per_m2": 0.42, "asymmetry": 0.5}, "C3": {"Vzz_1e21_V_per_m2": 0.55, "asymmetry": 0.77}, "C4": {"Vzz_1e21_V_per_m2": 3.86, "asymmetry": 0.12}, "H1": {"Vzz_1e21_V_per_m2": 2.73, "asymmetry": 0.07, "isotope": "2H", "quadrupole_coupling_size_MHz": 0.189, "highest_NQR_line_MHz": 0.145}, "H2": {"Vzz_1e21_V_per_m2": 2.76, "asymmetry": 0.03, "isotope": "2H", "quadrupole_coupling_size_MHz": 0.191, "highest_NQR_line_MHz": 0.145}, "H3": {"Vzz_1e21_V_per_m2": 2.84, "asymmetry": 0.02, "isotope": "2H", "quadrupole_coupling_size_MHz": 0.197, "highest_NQR_line_MHz": 0.148}, "H4": {"Vzz_1e21_V_per_m2": 2.75, "asymmetry": 0.02, "isotope": "2H", "quadrupole_coupling_size_MHz": 0.19, "highest_NQR_line_MHz": 0.144}, "H5": {"Vzz_1e21_V_per_m2": 2.78, "asymmetry": 0.02, "isotope": "2H", "quadrupole_coupling_size_MHz": 0.192, "highest_NQR_line_MHz": 0.145}, "H6": {"Vzz_1e21_V_per_m2": 2.64, "asymmetry": 0.07, "isotope": "2H", "quadrupole_coupling_size_MHz": 0.183, "highest_NQR_line_MHz": 0.14}, "H7": {"Vzz_1e21_V_per_m2": 2.8, "asymmetry": 0.03, "isotope": "2H", "quadrupole_coupling_size_MHz": 0.194, "highest_NQR_line_MHz": 0.147}, "H8": {"Vzz_1e21_V_per_m2": 2.67, "asymmetry": 0.07, "isotope": "2H", "quadrupole_coupling_size_MHz": 0.184, "highest_NQR_line_MHz": 0.141}, "H9": {"Vzz_1e21_V_per_m2": 2.82, "asymmetry": 0.03, "isotope": "2H", "quadrupole_coupling_size_MHz": 0.195, "highest_NQR_line_MHz": 0.147}, "H10": {"Vzz_1e21_V_per_m2": 2.65, "asymmetry": 0.06, "isotope": "2H", "quadrupole_coupling_size_MHz": 0.183, "highest_NQR_line_MHz": 0.14}, "H11": {"Vzz_1e21_V_per_m2": 3.01, "asymmetry": 0.14, "isotope": "2H", "quadrupole_coupling_size_MHz": 0.208, "highest_NQR_line_MHz": 0.163}, "H12": {"Vzz_1e21_V_per_m2": 2.91, "asymmetry": 0.19, "isotope": "2H", "quadrupole_coupling_size_MHz": 0.201, "highest_NQR_line_MHz": 0.16}, "O1": {"Vzz_1e21_V_per_m2": -15.0, "asymmetry": 0.98, "isotope": "17O", "quadrupole_coupling_size_MHz": 9.3, "highest_NQR_line_MHz": 2.47}, "O2": {"Vzz_1e21_V_per_m2": -16.0, "asymmetry": 0.92, "Vzz_axis": "at 88° to the line to its nearest atom, an H", "isotope": "17O", "quadrupole_coupling_size_MHz": 9.89, "highest_NQR_line_MHz": 2.65}}}, "structure": {"cell": {"a": 5.21, "b": 6.717, "c": 8.084, "beta": 104.67}, "sites": [["C", "2a", 0, 0.1932, 0], ["C", "2a", 0.2057, 0.2288, 0.9004], ["C", "2a", 0.5251, 0.2353, 0.5475], ["C", "2a", 0.5801, 0.2722, 0.3755], ["H", "2a", 0.0588, 0.0699, 0.0898], ["H", "2a", 0.1426, 0.3463, 0.8054], ["H", "2a", 0.2352, 0.0934, 0.8328], ["H", "2a", 0.3136, 0.211, 0.5329], ["H", "2a", 0.3959, 0.2716, 0.9859], ["H", "2a", 0.4596, 0.3962, 0.31], ["H", "2a", 0.585, 0.364, 0.6312], ["H", "2a", 0.5283, 0.1407, 0.2933], ["H", "2a", 0.6352, 0.1054, 0.6091], ["H", "2a", 0.8092, 0.1523, 0.913], ["H", "2a", 0.8933, 0.3342, 0.2876], ["H", "2a", 0.9301, 0.481, 0.0242], ["O", "2a", 0.8565, 0.3148, 0.4006], ["O", "2a", 0.9677, 0.3625, 0.0994]], "relaxed_in": "r²SCAN+rVV10", "starting_structure": "a measured one from the Crystallography Open Database"}, "ground_state": {"method": "r²SCAN+rVV10", "program": "dft", "energy_above_hull_meV_per_atom": 95, "magnetic_order": "none"}, "notes_on_the_results": {"notes": ["By Löwdin's projections, O1's p orbital along the axis of Vzz holds 1.90 electrons, and the two across it 1.50 each on average; O2's p orbital along the axis of Vzz holds 1.92 electrons, and the two across it 1.50 each on average. These counts move charge from anions to cations, so they compare only between sites with like neighbours, and to about 0.03 electron. In our tests such counts followed large changes of a gradient, but not always those of about 10%.", "Where the asymmetry is near 1, Vzz's sign and axis say little.", "The remaining notes are on the crystal's structure and ground state.", "Its volume ends 8% smaller than in the measured structure from which it began. The calculation leaves out thermal and zero-point expansion."]}, "run_times": {"this_property": ["r²SCAN+rVV10 single point with electric field gradients (36 atoms, 144 k-points): 10 s on 16 vCPUs (AMD EPYC).", "r²SCAN+rVV10 single point (36 atoms, 144 k-points): 20 s on 16 vCPUs (Intel Xeon).", "Together these used 8.0 vCPU-minutes."]}}